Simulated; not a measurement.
{"formula": "SrSb2F12", "space_group": "P-1", "property": "Bader charges", "method": {"name": "r²SCAN+rVV10, with Bader's analysis of the density", "program": "our DFT code", "known_error": "In our tests on over 100 crystals, our DFT code's and VASP's mean charges of an element differed by 0.01 e in the median, and by about 0.3 e at most, in perchlorates, where our DFT code's match a calculation with all the electrons."}, "notes": ["Sites are numbered by element in the order of the structure's list, and are given only where an element's atoms differ by 0.05 e or more.", "A Bader charge is not an oxidation state: in a salt it's usually smaller, and in an alloy it also counts how the atoms share the space.", "Our own script averages the atoms' charges, and gives any maximum of the density on a bond between two like atoms of a non-metal or metalloid to those atoms.", "The values leave out spin–orbit coupling.", "The remaining notes are on the crystal's structure and ground state.", "The gap of a halide in r²SCAN+rVV10 is typically 25 to 35% too narrow, by our tests."], "values": {"mean_charges_e": {"Sr": 1.79, "Sb": 3.4, "F": -0.71}, "charges_of_unlike_sites_e": {"F1": -0.75, "F2": -0.72, "F3": -0.66, "F4": -0.68, "F5": -0.72, "F6": -0.75}, "mean_basin_volumes_Å3": {"Sr": 16.5, "Sb": 8.2, "F": 13.6}}, "structure": {"cell": {"a": 4.785, "b": 4.815, "c": 8.762, "alpha": 100.91, "beta": 91.36, "gamma": 97.76}, "sites": [["Sr", "1a", 0, 0, 0], ["Sb", "2i", 0.4114, 0.3062, 0.7246], ["F", "2i", 0.1295, 0.4532, 0.8615], ["F", "2i", 0.1705, 0.9541, 0.717], ["F", "2i", 0.2404, 0.4049, 0.555], ["F", "2i", 0.3041, 0.8594, 0.3833], ["F", "2i", 0.3559, 0.3357, 0.2115], ["F", "2i", 0.4424, 0.7946, 0.0872]], "relaxed_in": "r²SCAN+rVV10", "starting_structure": "a calculated one from the Open Quantum Materials Database"}, "ground_state": {"method": "r²SCAN+rVV10", "program": "our DFT code", "energy_above_hull_meV_per_atom": 0, "magnetic_order": "none"}, "notes_on_the_results": {"notes": ["The remaining notes are on the crystal's structure and ground state.", "The crystal's relaxation began in space group P1 with 15 atoms in the primitive cell, and ended within 0.03 Å of the higher symmetry of space group P-1."]}, "run_times": {"this_property": ["Our DFT code, r²SCAN+rVV10 single point with Bader charges (15 atoms, 216 k-points): 17 s on 16 vCPUs (AMD EPYC)."]}}